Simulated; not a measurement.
{"series": "Exchange of hydroxide, oxide or water for C₃H₆O₃, to give M(VI) with 1 × L-lactate, at a net charge of 0", "what_changes": "the element M", "about": "These values are gathered from the members' own records, and the series may have further members that aren't given here. A pair of members is compared in the methods that have both. The methods disagree on it if two put it in opposite orders, each by more than any stated margin, and it's otherwise too close to tell if one is within that margin. Signs are counted likewise. A percentage is null where the mean size is within the margin. Agreement between methods doesn't show that they're right.", "quantities": [{"quantity": "log₁₀ K of exchange, with 12 outer waters", "methods_and_checks": ["Single points in def2-TZVPD and SMD water, with any CCSD(T) in a local approximation (DLPNO) and near its basis limit, on B3LYP-D4's structures and vibrations of the lowest forms that a learned potential proposed, at 25 °C. Any CCSD(T) has ωB97M-V's outer waters. All methods share their arrangements, which scatter by about 6 kJ/mol a solute, so small differences between members may be chance. We found too few measured constants of this sort to check it. As a rough guide, this is the check of our binding constants. Against 553 binding constants that were measured, or follow from measured constants, ωB97M-V's values with 12 outer waters were 2.5 powers of ten off on average (50% of their mean size), with a mean error of +1.8.", "The local approximation can err more for a metal's oxo ions than for other species. On seven such reactions it was within 0.04 eV of canonical CCSD(T) for four, and off by 1.0, 2.2 and 2.3 powers of ten for the rest, the last being for HMnO₄'s pKa with no outer waters, which it puts at −2.0 against the canonical −4.3 (about 50% off)."], "members": [{"member": "Mo", "note": "[MoO₂(OH)₂(H₂O)] + C₃H₆O₃ ⇌ [MoO₂(C₃H₅O₃)(OH)(H₂O)] + H₂O.", "ωB97M-V": 6.0, "PBE0-D3(BJ)": 4.9, "r²SCAN-D4": 5.5, "CCSD(T)": 7.0}, {"member": "W", "note": "[WO₂(OH)₂(H₂O)₂] + C₃H₆O₃ ⇌ [WO(C₃H₄O₃)(OH)₂(H₂O)] + 2 H₂O.", "ωB97M-V": 2.5, "PBE0-D3(BJ)": 4.5, "r²SCAN-D4": 2.8}]}, {"quantity": "log₁₀ K of exchange, with no outer waters", "methods_and_checks": ["Single points in def2-TZVPD and SMD water, with any CCSD(T) in a local approximation (DLPNO) and near its basis limit, on B3LYP-D4's structures and vibrations of the lowest forms that a learned potential proposed, at 25 °C. Each species' form was chosen by ωB97M-V, allowing for outer waters, and so needn't be its lowest without them, or in another method. We found too few measured constants of this sort to check it. As a rough guide, this is the check of our binding constants. Against 553 binding constants that were measured, or follow from measured constants, ωB97M-V's values with no outer waters were 9.3 powers of ten off on average (185% of their mean size), with a mean error of +9.3.", "The local approximation can err more for a metal's oxo ions than for other species. On seven such reactions it was within 0.04 eV of canonical CCSD(T) for four, and off by 1.0, 2.2 and 2.3 powers of ten for the rest, the last being for HMnO₄'s pKa with no outer waters, which it puts at −2.0 against the canonical −4.3 (about 50% off)."], "members": [{"member": "Mo", "note": "[MoO₂(OH)₂(H₂O)] + C₃H₆O₃ ⇌ [MoO₂(C₃H₅O₃)(OH)(H₂O)] + H₂O.", "ωB97M-V": 1.4, "PBE0-D3(BJ)": 1.1, "r²SCAN-D4": 1.9, "LC-ωPBE-D3(BJ)": 1.7, "CCSD(T)": 2.5}, {"member": "W", "note": "[WO₂(OH)₂(H₂O)₂] + C₃H₆O₃ ⇌ [WO(C₃H₄O₃)(OH)₂(H₂O)] + 2 H₂O.", "ωB97M-V": 4.4, "PBE0-D3(BJ)": 5.2, "r²SCAN-D4": 5.2, "LC-ωPBE-D3(BJ)": 5.5}]}, {"quantity": "the product's shortest bond from the centre to that ligand, in Å", "methods_and_checks": ["B3LYP-D4 in C-PCM water, with no outer waters. Each species' form was chosen by ωB97M-V, allowing for outer waters, and so needn't be its lowest without them, or in another method."], "members": [{"member": "Mo", "note": "In [MoO₂(C₃H₅O₃)(OH)(H₂O)].", "B3LYP-D4": 1.933}, {"member": "W", "note": "In [WO(C₃H₄O₃)(OH)₂(H₂O)].", "B3LYP-D4": 1.914}]}]}